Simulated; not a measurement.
{"formula": "Na2Li2NiTeO6", "space_group": "C2", "property": "magnetic ground state among collinear orders", "method": {"name": "r²SCAN+U (U = 2.4 eV on Ni)", "program": "dft", "known_error": "On oxides and halides with a U in our tests, it told rightly whether a magnet has a net moment or is an antiferromagnet in 158 of 184, missed measured ordered moments by 0.3 μB on average, and gave an order to 10 of 11 that really have none. Its competing phases and elements may have used any of our builds. Put on one zero, their energies agreed within 0.13 meV per atom in nine of ten, but about one magnetic run in fifty ended in another state."}, "notes": ["The moments are spins alone, and a site's is that within a sphere whose radius is about 0.4 of its atom's shortest bond.", "A label such as O1 counts that element's sites, in the structure's order.", "The values with spin–orbit coupling rest on a further run, with no atom moved and the spins started along c. All the others leave it out.", "In our tests on oxides of divalent Mn or Ni, the gap in r²SCAN with a U was mostly too narrow, by up to 1.8 eV."], "caution": "Some of these results are doubtful; see the notes after them.", "values": {"magnetic_order": "antiferromagnetic", "kind_of_order_is_decided_in_this_method": true, "net_moment_μB_per_formula_unit": 0.0, "site_moments_μB": {"Ni": [1.69, -1.69], "O1": [0.04, -0.04], "O2": [0.04, -0.04], "O3": [0.04, -0.04]}, "with_spin_orbit": {"sizes_of_spin_moments_μB": {"Ni": 1.69}}, "without_it_on_the_same_k_points": {"sizes_of_spin_moments_μB": {"Ni": 1.69}}, "list_of_orders": [{"order": "the ground state's order (spins opposed in half of the Ni–Ni pairs at 5.35 Å, all at 5.37 Å and none at 5.45 Å)", "energy_meV_per_magnetic_atom": -0.8}, {"order": "spins opposed in all of the Ni–Ni pairs at 5.35 Å, none at 5.37 Å and all at 5.45 Å", "energy_meV_per_magnetic_atom": -0.6}, {"order": "spins opposed in half of the Ni–Ni pairs at 5.35 Å, all at 5.37 Å and all at 5.45 Å", "energy_meV_per_magnetic_atom": -0.5}, {"order": "spins opposed in all of the Ni–Ni pairs at 5.35 Å, none at 5.37 Å and none at 5.45 Å", "energy_meV_per_magnetic_atom": -0.5}, {"order": "parallel spins", "energy_meV_per_magnetic_atom": 0}]}, "structure": {"cell": {"a": 5.369, "b": 9.249, "c": 5.447, "beta": 112.53}, "sites": [["Na", "2a", 0, 0, 0], ["Na", "2b", 0, 0.4876, 0.5], ["Li", "2a", 0, 0.3247, 0], ["Li", "2a", 0, 0.6689, 0], ["Ni", "2b", 0, 0.1541, 0.5], ["Te", "2b", 0, 0.8203, 0.5], ["O", "4c", 0.2146, 0.8044, 0.283], ["O", "4c", 0.2204, 0.9746, 0.7215], ["O", "4c", 0.2487, 0.1813, 0.2685]], "relaxed_in": "r²SCAN+U (U = 2.4 eV on Ni)", "starting_structure": "a calculated one from the Open Quantum Materials Database"}, "ground_state": {"method": "r²SCAN+U", "program": "dft", "energy_above_hull_meV_per_atom": 30}, "notes_on_the_results": {"notes": ["By their coarse meshes of k-points, the list's energies can be several meV off.", "The lowest orders that were compared lie within 1 meV per magnetic atom of each other, so in this method the crystal would order only below about 10 K, if at all, unless other pairs of spins couple more strongly.", "Spins are opposed in half of the Ni–Ni pairs at 5.35 Å and in all at 5.37 Å. The spins form alternating (110) layers, 4.4 Å apart.", "This is the lowest state found from seven collinear starts. The list's distances and energies, per Ni, are from rougher runs with fewer k-points, on the structure relaxed from parallel spins. With the full k-points, and relaxed only where that promised a gain, this state lies 0.8 meV per Ni below parallel spins. Relaxing this order promised next to no gain, so its structure is the one to which the parallel start relaxed. The list leaves out further states, from −0.1 up."]}}